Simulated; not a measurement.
{"material": "amorphous SiO₂/largely crystalline HfO₂ with an oxide layer of 50% Mg and 50% Nb, at 10.9×10¹⁴ cations/cm²", "family": "thinner and thicker dipole layers between amorphous silica and largely crystalline hafnia", "design": {"dopant": "Mg", "codopant": "Nb", "share": 50, "cations": 12}, "added_cations_1e14_per_cm2": {"Mg": 5.44, "Nb": 5.44}, "method": "Learned potentials made this structure. NEP89 quenched the two films, and PET-MAD relaxed them, and then, with every mass set to 25 u, melted the middle of the stack at 5000 K, held it at 3200 K for 4.5 ps, cooled it to 1400 K in 9 ps and then to 100 K, and relaxed it. r²SCAN at 500 eV (PAW, Γ point, dipole correction) then relaxed it for up to 12 steps, towards 0.12 eV/Å. Atoms tagged 0 stayed where the potentials put them, and those tagged 2 moved as one body. The undoped stacks' and crystalline oxides' values were calculated beforehand in the DFT code, with the same PAW files. A threshold shift is the vacuum step of a blank, which is the same stack with a layer of HfO₂, less this stack's. The blank's layer has as many cations as this one. What HSE06 adds to the blank is taken from a blank with eight. No cell was tested for whether bonds still join the silica to the hafnia.", "check_against_measurements": "At this dose the method failed its check. With La, Al and Y, mean shifts from the blank were 0.37 V off, where predicting no shift gives 0.29, though the three came out in the measured order. From the stack with no layer, which wasn't the check's zero, they were 0.20 V off. The measured values were interpolated or scaled from other doses, and the other elements and quantities are unchecked at this one. Measured with Mg alone, in other stacks: −0.2 V (Ritzenthaler et al., ICICDT 2015) and −0.5 V (Sato et al., VLSI Symposium 2008), both at unknown doses. No measured shift was compared for Nb.", "limits": "There is no silicon channel, gate metal or fixed charge, and the layer was put at the interface by hand. The potentials have no explicit long-range electrostatics. PET-MAD's energies favour large dipoles more than r²SCAN's do, so it probably exaggerates differences between layers. The slab's free faces can set its gap. The melt's height is fixed by an assumed volume for each oxide, which the added thickness mostly repeats.", "note": "This is one small glass. Its step scatters from glass to glass by 0.6 to 1.2 V, depending on the layer, so only the mean of many is a prediction. A state's shares are as the DFT code divides it among the atoms, and another division would give other shares.", "zero_of_the_shifts": "The blank only adds HfO₂ to HfO₂, which should shift nothing, yet its vacuum step lies 0.41 ± 0.05 V from that of the stack with no layer, for an unknown cause. So the zero of these shifts is unsure by about that much, and those from the blank were mostly more negative than the measured ones. This layer's mean shift is negative from the blank and positive from the stack with no layer, so the calculation doesn't show which way it moves a threshold.", "threshold_shift_of_all_cells_V": {"mean": -0.16, "standard_error": 0.075, "cells": 128, "mean_from_the_stack_with_no_layer": 0.25}, "r2SCAN": {"vacuum_step_hafnia_less_silica_eV": -1.402, "slab_gap_eV": 3.011, "highest_filled_state_shares": {"Si": 0.0, "O": 0.94, "Hf": 0.05, "Mg": 0.01, "Nb": 0.0}, "lowest_empty_state_shares": {"Si": 0.0, "O": 0.31, "Hf": 0.04, "Mg": 0.0, "Nb": 0.65}, "threshold_shift_V": -0.285, "largest_force_left_eV_per_angstrom": 0.163, "dopants": {"Mg": {"effective_coordination_number": 4.14, "oxygen_bond_angstrom": 2.025, "share_of_its_oxygens_on_Si": 0.25, "share_of_its_oxygens_on_Hf": 0.5}, "Nb": {"effective_coordination_number": 4.82, "oxygen_bond_angstrom": 1.923, "share_of_its_oxygens_on_Si": 0.2, "share_of_its_oxygens_on_Hf": 0.48}}, "Si_O_Si_bridges": 43, "oxygens_on_one_Si": 10, "O_O_bonds": 0}, "structure_from_the_learned_potentials": {"cell_angstrom": [10.5, 10.5, 30.0], "elements": "Si O Si O O O O O O Si O O O O Si Si O Si O Si O O O O Si O Si Si O O Si O O Si Si Si O O O Si O Si O O O Si Si Si Si O O O O O O O O O O O Si Si O O Si O O Si O O O O Hf O O O O O O O O O O O Hf Hf Hf O Hf O O O O O Hf Hf O O Hf O Hf O O O Hf O O O O Hf Hf O O Hf O O O O Hf Hf O O Hf Hf O O Hf O O Hf O O O Hf Hf O O O Hf O Hf O Hf O Mg O O O O O Mg O O O O Nb Nb Mg O Mg Nb O O O O Nb O O O O O O Nb Mg O Mg Nb", "tags": "111010101100101011100001100001100000100110101101111001101110001000011100111121222112111212221112212122221211222122212111211211122111122112212222111111111111111111111111111111111", "positions_angstrom": [[3.878, 9.422, 11.664], [10.477, 1.11, 10.436], [0.88, 9.494, 15.563], [9.895, 1.526, 6.147], [5.348, 4.673, 11.917], [2.95, 8.216, 5.425], [1.1, 0.574, 16.035], [3.954, 6.67, 8.85], [9.701, 3.175, 11.983], [10.179, 1.621, 12.015], [7.539, 0.433, 5.379], [5.524, 9.154, 5.35], [0.507, 7.375, 11.938], [8.316, 4.594, 7.791], [6.734, 9.198, 10.715], [4.426, 3.384, 8.673], [3.672, 2.726, 12.661], [7.214, 4.574, 8.993], [2.115, 2.444, 10.378], [0.412, 2.685, 6.69], [1.203, 8.597, 7.336], [1.874, 0.763, 8.315], [1.94, 2.366, 6.274], [6.838, 5.839, 9.996], [6.555, 5.724, 11.623], [10.326, 4.081, 6.125], [7.068, 9.426, 5.82], [8.041, 10.284, 8.42], [0.317, 2.795, 8.319], [5.982, 8.266, 9.627], [2.523, 1.82, 11.828], [9.375, 7.399, 7.371], [2.1, 6.208, 6.919], [9.219, 7.242, 5.753], [4.06, 9.236, 6.08], [2.875, 1.327, 7.125], [1.187, 1.716, 12.724], [3.12, 4.274, 8.345], [8.546, 5.795, 5.428], [8.91, 4.327, 11.203], [7.87, 8.701, 11.748], [1.636, 7.568, 6.147], [6.075, 7.014, 12.443], [5.764, 4.244, 8.32], [7.939, 3.595, 10.092], [5.094, 3.101, 11.77], [8.265, 1.59, 6.256], [4.46, 8.177, 9.054], [0.366, 6.703, 10.49], [4.723, 2.837, 10.213], [7.496, 10.36, 9.906], [0.289, 7.352, 5.22], [3.415, 0.221, 6.081], [9.868, 5.414, 10.498], [3.534, 8.898, 10.162], [9.588, 9.929, 8.084], [7.957, 5.163, 12.225], [3.221, 0.399, 11.706], [9.179, 0.675, 12.815], [7.849, 1.303, 7.834], [10.303, 8.498, 8.134], [2.657, 5.803, 8.394], [1.603, 6.103, 9.593], [7.112, 9.356, 7.452], [8.732, 4.411, 6.247], [4.313, 8.902, 7.631], [8.168, 8.371, 5.219], [1.031, 1.746, 9.35], [5.537, 9.672, 11.735], [10.33, 7.996, 9.644], [4.19, 2.051, 7.77], [7.878, 3.098, 5.754], [4.05, 9.943, 19.322], [9.945, 9.319, 16.432], [0.741, 5.926, 21.09], [9.033, 6.035, 18.809], [0.731, 4.166, 24.78], [4.174, 3.15, 20.868], [4.232, 4.166, 24.78], [0.732, 9.415, 24.781], [9.484, 1.756, 22.771], [4.261, 0.613, 21.04], [2.783, 3.404, 18.733], [7.732, 9.414, 24.78], [2.873, 7.385, 17.519], [4.258, 4.678, 19.519], [6.068, 7.225, 20.758], [4.233, 9.414, 24.78], [2.281, 7.268, 20.753], [5.983, 9.732, 22.961], [5.981, 1.758, 22.771], [9.483, 9.731, 22.96], [7.702, 8.317, 20.552], [4.649, 8.637, 17.797], [9.089, 7.52, 17.292], [2.482, 8.264, 24.351], [4.229, 6.974, 24.718], [2.895, 6.159, 19.168], [9.483, 3.015, 24.353], [7.88, 3.078, 20.377], [4.233, 5.599, 23.25], [7.734, 4.165, 24.781], [7.735, 6.973, 24.721], [4.234, 1.724, 24.728], [9.562, 7.153, 20.588], [2.482, 4.483, 22.962], [4.449, 8.442, 20.59], [0.356, 2.406, 17.63], [9.483, 4.479, 22.958], [5.983, 3.014, 24.354], [9.483, 8.263, 24.352], [7.647, 0.648, 21.085], [0.732, 6.973, 24.725], [4.234, 0.352, 23.255], [2.477, 7.01, 22.767], [4.328, 5.834, 21.192], [0.733, 1.724, 24.726], [2.34, 8.702, 19.077], [7.582, 4.672, 19.192], [9.748, 0.911, 16.934], [2.484, 1.762, 22.772], [2.404, 0.837, 19.036], [9.529, 1.839, 20.662], [2.482, 3.016, 24.355], [0.731, 0.616, 21.121], [0.663, 8.398, 21.065], [2.306, 2.126, 20.676], [5.984, 4.482, 22.962], [5.983, 7.007, 22.769], [5.966, 1.91, 20.581], [7.726, 5.766, 21.088], [0.581, 3.066, 20.554], [5.958, 5.981, 19.103], [7.734, 0.349, 23.253], [0.732, 5.601, 23.251], [9.925, 8.346, 18.902], [1.538, 5.926, 17.069], [7.733, 1.723, 24.723], [0.734, 0.352, 23.254], [7.398, 6.19, 16.562], [7.735, 5.598, 23.251], [9.486, 7.007, 22.769], [5.982, 8.264, 24.351], [2.484, 9.735, 22.963], [1.834, 7.669, 13.326], [5.705, 8.063, 15.143], [8.109, 3.686, 17.437], [1.765, 5.878, 14.161], [7.594, 3.749, 14.488], [5.694, 2.139, 15.264], [3.791, 2.402, 14.85], [9.352, 0.573, 18.922], [4.436, 6.238, 16.852], [8.266, 1.355, 15.747], [6.684, 10.397, 13.978], [7.134, 1.688, 14.18], [2.221, 2.234, 17.399], [9.643, 9.003, 12.752], [2.37, 3.433, 15.808], [0.679, 9.741, 19.637], [6.734, 8.494, 13.528], [10.144, 3.71, 15.343], [8.328, 8.132, 14.175], [0.665, 9.154, 14.024], [7.376, 8.54, 17.694], [8.512, 4.54, 15.827], [9.801, 6.124, 15.847], [2.028, 8.537, 16.14], [3.792, 1.415, 16.735], [5.87, 0.584, 18.932], [3.465, 8.496, 12.85], [5.779, 3.333, 18.852], [1.09, 5.017, 15.558], [5.656, 1.902, 17.324], [6.256, 2.244, 12.487], [7.71, 9.885, 19.374], [5.905, 7.414, 16.835]]}, "structure_after_r2SCAN": {"cell_angstrom": [10.5, 10.5, 30.0], "elements": "Si O Si O O O O O O Si O O O O Si Si O Si O Si O O O O Si O Si Si O O Si O O Si Si Si O O O Si O Si O O O Si Si Si Si O O O O O O O O O O O Si Si O O Si O O Si O O O O Hf O O O O O O O O O O O Hf Hf Hf O Hf O O O O O Hf Hf O O Hf O Hf O O O Hf O O O O Hf Hf O O Hf O O O O Hf Hf O O Hf Hf O O Hf O O Hf O O O Hf Hf O O O Hf O Hf O Hf O Mg O O O O O Mg O O O O Nb Nb Mg O Mg Nb O O O O Nb O O O O O O Nb Mg O Mg Nb", "tags": "111010101100101011100001100001100000100110101101111001101110001000011100111121222112111212221112212122221211222122212111211211122111122112212222111111111111111111111111111111111", "positions_angstrom": [[3.898, 9.363, 11.657], [10.388, 1.12, 10.408], [0.936, 9.151, 15.321], [9.895, 1.526, 6.147], [5.444, 4.511, 11.968], [2.95, 8.216, 5.425], [1.179, 0.215, 15.802], [3.954, 6.67, 8.85], [9.915, 3.341, 11.807], [10.132, 1.739, 11.947], [7.539, 0.433, 5.379], [5.524, 9.154, 5.35], [0.498, 6.995, 11.9], [8.316, 4.594, 7.791], [6.764, 9.109, 10.71], [4.426, 3.384, 8.673], [3.623, 2.682, 12.618], [7.212, 4.542, 8.976], [2.091, 2.355, 10.392], [0.412, 2.685, 6.69], [1.203, 8.597, 7.336], [1.874, 0.763, 8.315], [1.94, 2.366, 6.274], [6.813, 5.79, 9.974], [6.553, 5.636, 11.589], [10.326, 4.081, 6.125], [7.068, 9.426, 5.82], [8.041, 10.284, 8.42], [0.317, 2.795, 8.319], [5.999, 8.218, 9.595], [2.476, 1.732, 11.842], [9.375, 7.399, 7.371], [2.1, 6.208, 6.919], [9.219, 7.242, 5.753], [4.06, 9.236, 6.08], [2.875, 1.327, 7.125], [1.104, 1.616, 12.694], [3.12, 4.274, 8.345], [8.546, 5.795, 5.428], [8.922, 4.358, 11.085], [7.893, 8.545, 11.728], [1.636, 7.568, 6.147], [5.983, 6.93, 12.322], [5.764, 4.244, 8.32], [7.902, 3.541, 10.084], [5.06, 2.978, 11.736], [8.265, 1.59, 6.256], [4.473, 8.171, 9.044], [0.331, 6.59, 10.368], [4.682, 2.808, 10.182], [7.534, 10.288, 9.924], [0.289, 7.352, 5.22], [3.415, 0.221, 6.081], [9.72, 5.434, 10.195], [3.547, 8.916, 10.134], [9.588, 9.929, 8.084], [8.026, 5.205, 12.155], [3.223, 0.33, 11.798], [8.919, 1.101, 12.779], [7.849, 1.303, 7.834], [10.303, 8.498, 8.134], [2.657, 5.803, 8.394], [1.606, 6.012, 9.581], [7.112, 9.356, 7.452], [8.732, 4.411, 6.247], [4.313, 8.902, 7.631], [8.168, 8.371, 5.219], [0.997, 1.721, 9.342], [5.555, 9.583, 11.71], [10.4, 7.996, 9.651], [4.19, 2.051, 7.77], [7.878, 3.098, 5.754], [4.087, 9.487, 19.035], [10.039, 8.94, 16.223], [0.772, 5.444, 20.746], [9.051, 5.598, 18.476], [0.762, 3.655, 24.447], [4.23, 2.662, 20.541], [4.264, 3.655, 24.448], [0.763, 8.904, 24.448], [9.515, 1.246, 22.438], [4.295, 0.123, 20.739], [2.786, 2.956, 18.473], [7.764, 8.903, 24.447], [2.893, 6.98, 17.215], [4.277, 4.205, 19.18], [6.072, 6.753, 20.436], [4.265, 8.904, 24.448], [2.304, 6.807, 20.43], [6.014, 9.221, 22.628], [6.012, 1.248, 22.438], [9.515, 9.22, 22.627], [7.712, 7.827, 20.274], [4.697, 8.136, 17.577], [9.117, 7.103, 16.98], [2.513, 7.753, 24.018], [4.26, 6.464, 24.385], [2.949, 5.727, 18.843], [9.515, 2.504, 24.02], [7.92, 2.594, 20.047], [4.264, 5.089, 22.918], [7.766, 3.654, 24.448], [7.766, 6.462, 24.388], [4.265, 1.214, 24.395], [9.586, 6.664, 20.264], [2.513, 3.973, 22.629], [4.44, 7.956, 20.308], [0.4, 1.997, 17.409], [9.515, 3.968, 22.625], [6.014, 2.503, 24.021], [9.515, 7.753, 24.019], [7.683, 0.159, 20.766], [0.764, 6.462, 24.392], [4.265, -0.158, 22.922], [2.508, 6.499, 22.434], [4.389, 5.323, 20.856], [0.765, 1.213, 24.394], [2.348, 8.276, 18.762], [7.612, 4.214, 18.877], [9.768, 0.548, 16.686], [2.516, 1.251, 22.44], [2.491, 0.394, 18.704], [9.576, 1.378, 20.352], [2.514, 2.505, 24.022], [0.773, 0.13, 20.781], [0.681, 7.918, 20.747], [2.354, 1.658, 20.362], [6.015, 3.971, 22.63], [6.015, 6.497, 22.436], [6.019, 1.442, 20.262], [7.732, 5.265, 20.754], [0.628, 2.593, 20.284], [5.991, 5.574, 18.72], [7.765, -0.161, 22.92], [0.763, 5.09, 22.918], [9.896, 7.912, 18.619], [1.41, 5.665, 16.839], [7.764, 1.212, 24.39], [0.765, -0.159, 22.921], [7.425, 5.711, 16.25], [7.766, 5.088, 22.918], [9.517, 6.496, 22.436], [6.014, 7.754, 24.018], [2.515, 9.225, 22.631], [1.938, 7.39, 13.228], [5.67, 7.654, 15.008], [8.218, 3.266, 17.161], [1.87, 5.552, 13.969], [7.744, 3.434, 14.12], [5.824, 2.033, 15.081], [3.954, 2.241, 14.694], [9.384, 0.117, 18.631], [4.395, 5.757, 16.542], [8.237, 1.028, 15.61], [6.664, 10.141, 13.954], [7.234, 1.452, 13.917], [2.263, 1.777, 17.103], [9.626, 8.166, 12.704], [2.43, 3.127, 15.633], [0.669, 9.265, 19.323], [6.69, 8.293, 13.519], [10.26, 3.306, 15.087], [8.278, 7.794, 14.167], [0.618, 8.858, 13.786], [7.4, 8.052, 17.425], [8.61, 4.122, 15.545], [9.816, 5.721, 15.487], [2.122, 8.166, 15.774], [3.872, 1.058, 16.412], [5.889, 0.139, 18.623], [3.486, 8.368, 12.788], [5.837, 2.913, 18.54], [1.149, 4.667, 15.327], [5.787, 1.476, 16.996], [6.141, 1.968, 12.346], [7.773, 9.385, 19.077], [5.924, 6.858, 16.652]]}, "run_times": ["melt and quench of 2 cells with the learned potential PET-MAD, 64 runs (177 atoms): 2,523 to 6,088 s each on 4 vCPUs (AMD EPYC, Intel Xeon).", "r²SCAN relaxation, 128 runs (177 atoms): 108 to 919 s each on 16 vCPUs (AMD EPYC, Intel Xeon).", "HSE06 single point, 4 runs (177 atoms): 481 to 632 s each on 16 vCPUs (AMD EPYC)."]}